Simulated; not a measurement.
{"formula": "MgAlF5·2H2O", "space_group": "Imma", "property": "band gap", "method": {"name": "HSE06, without phonons or spin–orbit coupling, but for the values that name the coupling", "program": "dft"}, "notes": ["Coordinates of k are in the reciprocal axes of the conventional cell."], "structure": {"cell": {"a": 7.101, "b": 10.251, "c": 6.545}, "sites": [["Mg", "4a", 0, 0, 0], ["Al", "4c", 0.25, 0.25, 0.25], ["O", "8h", 0, 0.0722, 0.7062], ["H", "16j", 0.1081, 0.0927, 0.6216], ["F", "4e", 0, 0.25, 0.324], ["F", "16j", 0.2044, 0.1259, 0.0625]], "relaxed_in": "r²SCAN", "starting_structure": "a measured one from the Crystallography Open Database"}, "values": {"band_gap_eV": 8.23, "gap_type": "indirect", "valence_top_at": "zone-boundary point k = (0, 1, 0)", "conduction_bottom_at": "Γ", "least_direct_gap_eV": 8.35, "least_direct_gap_at": "Γ", "band_gap_with_spin_orbit_eV": 8.23}, "ground_state": {"method": "r²SCAN", "program": "dft", "energy_above_hull_meV_per_atom": 0, "band_gap_eV": 6.89, "magnetic_order": "none"}, "notes_on_the_results": {"notes": ["Spin–orbit coupling doesn't change the gap in r²SCAN on this structure, and so is taken not to change HSE06's."], "on_the_method": {"known_error": "In our tests on 19 crystals other than halides to which it gave over 6 eV, HSE06 missed the measured gap, mostly an edge of absorption, by 0.65 eV on average, and was usually too narrow."}}, "run_times": {"this_property": ["HSE06 single point with band energies (26 atoms, 3×3×3 k-mesh, bands at 6 k-points): 20 s on 16 vCPUs (AMD EPYC).", "r²SCAN+SOC single point with band energies (26 atoms, 48 k-points, with a search for the band edges over many further k-points): 14 s on 16 vCPUs (AMD EPYC).", "Together these used 9.1 vCPU-minutes.", "Of these, the runs added for a study of the band edges with spin–orbit coupling (methods run: r²SCAN+SOC) used 3.7 vCPU-minutes.", "A calculation may also rest on runs that weren't added for it."]}}